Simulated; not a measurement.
{"formula": "Zr2PtGe2", "space_group": "P4/mbm", "property": "plasma frequency and Fermi velocity", "method": {"name": "r²SCAN", "program": "The DFT code and BoltzTraP2 26.3.1", "known_error": "In our tests on 28 metals, its plasma frequencies missed the measured ones by 13% in the median and were mostly too high, most of all in the magnets Fe and FeSn, at 1.7 and 2.6 times the measured."}, "notes": ["BoltzTraP2 interpolated the bands from 288 irreducible k-points. The sums over the Fermi surface are at 300 K, without spin–orbit coupling. The plasma frequency is Drude's, unscreened. All electrons are taken to have one mean free path λ, which isn't calculated. Correlations that make electrons heavier are left out."], "values": {"plasma_frequency_eV": 2.43, "rms_fermi_velocity_1e5_m_per_s": 2.41, "resistivity_times_mean_free_path_1e-16_ohm_m2": 25.1, "lowest_plasma_frequency_eV": 2.34, "highest_plasma_frequency_eV": 2.59, "resistivity_times_mean_free_path_along_best_axis_1e-16_ohm_m2": 21.3, "resistivity_times_mean_free_path_along_worst_axis_1e-16_ohm_m2": 27.5}, "structure": {"cell": {"a": 6.565, "c": 4.127}, "sites": [["Zr", "4g", 0.1718, 0.6718, 0], ["Pt", "2b", 0, 0, 0.5], ["Ge", "4h", 0.3667, 0.8667, 0.5]], "relaxed_in": "r²SCAN", "starting_structure": "a calculated one from the Open Quantum Materials Database"}, "ground_state": {"method": "r²SCAN", "program": "dft", "energy_above_hull_meV_per_atom": 129, "magnetic_order": "none"}, "notes_on_the_results": {"notes": ["The plasma frequency is 2.34 eV in the ab plane and 2.59 along c, with a root mean square of 2.43. On their own k-mesh, these sums have 0.69 states per eV and atom at the Fermi level.", "The resistivity times λ is 27.5 × 10⁻¹⁶ Ω m² in the ab plane and 21.3 along c, with a harmonic mean of 25.1."]}, "run_times": {"this_property": ["r²SCAN single point with band energies (10 atoms, 250 k-points, bands at 54 k-points): 20 s on 4 vCPUs (Intel Xeon).", "r²SCAN single point with band energies, 4 runs (10 atoms, 250 k-points): from 9 s (bands at 120 k-points) to 18 s (bands at 320 k-points) on 16 vCPUs (Intel Xeon), summing to 46 s.", "BoltzTraP2, band interpolation and Boltzmann transport, 3 runs (10 atoms, 5 bands): from 4 s (120 irreducible k-points) to 8 s (288 irreducible k-points) on 4 vCPUs (Intel Xeon), summing to 17 s.", "Together these used 15 vCPU-minutes."]}}